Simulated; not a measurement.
{"formula": "Pd3Zn5", "space_group": "Fmmm", "property": "optical response and colour of a metal", "method": {"name": "r²SCAN", "program": "dft", "known_error": "In our tests on 21 metals, its reflectance near 633 nm missed the measured one by 4 percentage points in the median, but by 19 to 28 in copper, TiN and AuAl₂, and in an earlier test by 38 in VN."}, "notes": ["The spectrum is that of independent particles, without local fields or spin–orbit coupling. The free electrons' damping isn't calculated, but taken as 0.1 eV. The transitions between bands are smeared by 0.1 eV, and their lifetimes, which would smooth peaks and dips, are left out.", "A reflectance is a flat surface's at normal incidence, and the colour is that of its mirror reflection in daylight. They and ε are means over polarisations. The film is free-standing and has that mean ε, and the sunlight is AM1.5G. The sphere is far smaller than the wavelength, and a value for a range is a mean over photon energy.", "The lowest plasmon is taken as the first energy at which ε₁ rises through zero with an ε₂ under 2, or under 5 if that zero is sharp."], "caution": "The crystal's structure or ground state is in some doubt; see the notes after the results.", "structure": {"cell": {"a": 5.585, "b": 7.29, "c": 10.978}, "sites": [["Pd", "4a", 0, 0, 0], ["Pd", "8i", 0, 0, 0.2573], ["Zn", "4b", 0, 0, 0.5], ["Zn", "16j", 0.25, 0.25, 0.1261]], "relaxed_in": "r²SCAN", "starting_structure": "a calculated one from the Alexandria database"}, "values": {"unscreened_plasma_energy_of_free_electrons_eV": 7.04, "least_unscreened_plasma_energy_over_polarisations_eV": 6.03, "polarisation_of_plasmon_and_onset": "along b", "lowest_plasmon_eV": null, "interband_onset_eV": null, "reflectance_percent": {"450 nm": 45, "550 nm": 60, "633 nm": 70, "650 nm": 72}, "permittivity_at_633_nm": {"ε1": -10, "ε2": 8.3}, "interband_ε2": {"0.5 eV": 66, "0.75 eV": 38, "1 eV": 22, "1.25 eV": 17, "1.5 eV": 11, "2 eV": 7.8, "3 eV": 9.3, "5 eV": 6.9}, "plasmonic_quality_−ε1/ε2_at_633_nm": 1.2, "colour_CIELAB": {"L*": 82, "a*": 3, "b*": 15, "C*": 15}, "sunlight_absorbed_by_an_opaque_piece_percent": 27, "daylight_through_a_10_nm_film_percent": 42, "width_of_hyperbolic_range_eV": 0.0, "absorption_of_a_small_sphere_in_water_um2_per_um3": {"400 to 700 nm": 26, "700 to 1350 nm": 3.0}, "mean_interband_ε2_from_800_to_2500_nm": 28}, "ground_state": {"method": "r²SCAN", "program": "dft", "energy_above_hull_meV_per_atom": 36, "magnetic_order": "none"}, "notes_on_the_results": {"notes": ["The free electrons' plasma energy is 7.04 eV (6.7 along a, 8.2 along b and 6.0 along c). The plasmon is given for light polarised along b, where the crystal conducts best. That polarisation's ε₁ first rises through zero at 10.53 eV, but with an ε₂ of 2.0 that is too damped to count as a plasmon. With such a loss a zero counts only if its width is under a fifth of its energy, and this one's width is 6.98 eV. That polarisation has no plasmon up to 24 eV.", "Up to 8 eV, the mean ε₂ of the transitions between bands has a local peak of 9.3 at 3.1 eV. For light polarised along b, the ε₂ of the transitions between bands is already over 1 at 0.3 eV, the lowest energy that is looked at, so no onset is given.", "At 633 nm, by axis, ε is −5.4 + 9.3i along a, −16 + 6.2i along b and −9.8 + 9.4i along c. Depending on the polarisation, it reflects 56% along a, 84% along b and 68% along c, a contrast of 28 points.", "The absorption of a small sphere of it in water has no strong, clear peak between 0.5 and 5 eV, but rises to 72 μm² per μm³ by 5 eV. The sphere's plasmon needs ε₁ near −3.5 and a small ε₂.", "From 2.73 eV to 3.63 eV, ε₁ is negative for one polarisation and positive for another. But to count as hyperbolic it has to be larger in size than ε₂ in both, and no such range is 0.05 eV wide. Within that stretch it comes nearest at 2.92 eV, where ε is −2.4 + 10i along a, −2.6 + 8.9i along b and 1.3 + 8.6i along c.", "The remaining notes are on the crystal's structure and ground state.", "Another structure of this formula, one from Alexandria in space group Cmmm, lies 17 meV per atom below the crystal."]}, "run_times": {"this_property": ["r²SCAN single point with independent-particle optics (8 atoms, 512 k-points, 110 bands, k·p interpolation between the k-points): 88 s on 4 vCPUs (AMD EPYC)."]}}